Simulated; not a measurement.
{"formula": "HfNbC", "space_group": "Pmn2_1", "property": "relaxed structure and formation energy", "method": {"name": "r²SCAN", "program": "dft", "known_error": "On alloys and other crystals with few anions or none in our tests, it missed measured formation enthalpies by 0.05 eV per atom and volumes by 1.5% on average. Its competing phases and elements may have used any of our builds. Put on one zero, their energies agreed within 0.13 meV per atom in nine of ten, but about one magnetic run in fifty ended in another state."}, "notes": ["The values with spin–orbit coupling rest on a further run, with no atom moved. All the others leave it out.", "The hull is built from a list of measured and predicted phases of these elements, in the same method. Most of those were relaxed by a learned potential and then loosely by DFT, which in a few left the potential's cell as it was.", "In our tests the cohesive energies of 22 transition metals missed by 0.4 eV per atom on average, and a compound carries its elements' errors in proportion.", "The states at the Fermi level are averaged over about 0.1 eV.", "The formation energy is relative to hcp Hf, bcc Nb and graphite.", "Our list of phases has no other structure of this formula, so none was compared."], "values": {"formation_energy_eV_per_atom": -0.632, "energy_above_hull_meV_per_atom": 102, "cohesive_energy_eV_per_atom": 7.44, "band_gap_eV": 0.0, "states_at_fermi_level_per_eV_per_atom": 0.35, "unenhanced_sommerfeld_coefficient_mJ_per_K2_per_mol_of_atoms": 0.83, "density_g_per_cm3": 10.35, "volume_Å3_per_atom": 15.16, "magnetic_order": "none", "formation_energy_with_spin_orbit_eV_per_atom": -0.635, "band_gap_with_spin_orbit_eV": 0.0, "states_at_fermi_level_with_spin_orbit_per_eV_per_atom": 0.36, "dimensions_of_bonding": 3, "is_polar": true, "nearest_neighbours_Å": {"Nb–C": 2.2, "Hf–C": 2.26}, "neighbours": {"Hf": "3 C at 2.26 Å, 6 Nb (1 at 3.05, 4 at 3.15 and 1 at 3.51 Å) and 6 Hf (4 at 3.15 and 2 at 3.25 Å)", "Nb": "3 C at 2.20 Å, 6 Hf (1 at 3.05, 4 at 3.15 and 1 at 3.51 Å) and 6 Nb (4 at 3.15 and 2 at 3.25 Å)", "C": "3 Nb at 2.20 Å and 3 Hf at 2.26 Å [CNb₃Hf₃ octahedron, angles 86 to 95°]"}, "lowest_mixture_of_other_formulas": [{"formula": "Hf6C5", "space_group": "C2/m", "share_of_atoms": 0.611, "formation_energy_eV_per_atom": -1.04, "structure_is_from": "Alexandria"}, {"formula": "Nb", "share_of_atoms": 0.222}, {"formula": "Nb2C", "space_group": "Pnma", "share_of_atoms": 0.167, "formation_energy_eV_per_atom": -0.591, "structure_is_from": "the Materials Project"}], "energy_above_that_mixture_meV_per_atom": 102}, "structure": {"cell": {"a": 3.246, "b": 5.212, "c": 5.378}, "sites": [["Hf", "2a", 0, 0.0274, 0], ["Nb", "2a", 0, 0.4727, 0.3687], ["C", "2a", 0, 0.7404, 0.686]], "relaxed_in": "r²SCAN", "before_relaxation": {"source": "a calculated one from the Alexandria database", "space_group": "Pmn2_1", "cell": {"a": 3.254, "b": 5.205, "c": 5.423}, "sites": [["Hf", "2a", 0, 0.0218, 0], ["Nb", "2a", 0, 0.4782, 0.3569], ["C", "2a", 0, 0.7416, 0.6799]]}}, "notes_on_the_results": {"notes": ["DFT reaches this structure both by itself and after a learned potential has taken the relaxation's first steps. No distortion of lower symmetry was looked for, except any that an order of spins or orbitals brings, so the crystal may be unstable against one.", "Through its 3 C, Hf shares an edge with 1 Nb, and corners with 6 Hf (Hf–C–Hf 89 to 92°) and 7 Nb. Through its 3 C, Nb shares an edge with 1 Hf, and corners with 7 Hf and 6 Nb (Nb–C–Nb 91 to 95°).", "No lower state came from starting with parallel or opposed spins."]}, "run_times": {"relaxation_and_ground_state": ["The learned potential PET-MAD, first guess at the structure, which DFT may not use (6 atoms): 13 s on 4 vCPUs (Intel Xeon).", "r²SCAN single point, 15 runs: from 8 s (6 atoms, 350 k-points, spin-polarised, light settings) to 2.3 min (12 atoms, 180 k-points, spin-polarised, light settings) on 4 vCPUs, summing to 8.6 min.", "r²SCAN relaxation, 2 runs (6 atoms): 19 s (160 k-points, 4 steps) and 25 s (432 k-points, 9 steps) on 4 vCPUs.", "r²SCAN single point with band energies (6 atoms, 504 k-points, bands at 405 k-points): 48 s on 4 vCPUs (Intel Xeon Platinum 8375C).", "r²SCAN single point with density of states (6 atoms, 250 k-points, 2,000-point k-mesh for the density of states): 13 s on 4 vCPUs (AMD EPYC 9R45).", "r²SCAN+SOC single point with density of states (6 atoms, 250 k-points, 2,000-point k-mesh for the density of states): 69 s on 4 vCPUs (AMD EPYC 9R45).", "Together these used 47 vCPU-minutes."]}}